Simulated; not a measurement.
{"formula": "Sr3GeSe4", "space_group": "Pmn2_1", "property": "band gap under pressure", "method": {"name": "r²SCAN+rVV10, from cells of slightly less and more volume with the shape and atoms relaxed, at 0 K", "program": "dft", "known_error": "In our tests of r²SCAN on nine mostly stiff crystals without moments, the gap's dE/d ln V was on average 1.0 eV from the measured one and its dE/dP 7 meV per GPa, though a soft crystal's error per GPa can be many times that."}, "notes": ["The remaining notes are on the crystal's structure and ground state.", "The gap in r²SCAN+rVV10 is typically 20 to 30% too narrow, by our tests."], "values": {"gap_slope_with_pressure_meV_per_GPa": -57.3, "gap_slope_with_log_volume_eV": 2.38, "least_direct_gap_slope_with_log_volume_eV": 2.31, "hydrostatic_bulk_modulus_GPa": 41.6}, "structure": {"cell": {"a": 12.284, "b": 6.188, "c": 6.188}, "sites": [["Sr", "2a", 0, 0.2453, 0], ["Sr", "4b", 0.2499, 0.2488, 0.499], ["Ge", "2a", 0, 0.7816, 0.4642], ["Se", "2a", 0, 0.1922, 0.4971], ["Se", "2a", 0, 0.7484, 0.0538], ["Se", "4b", 0.2456, 0.7493, 0.4976]], "relaxed_in": "r²SCAN+rVV10", "starting_structure": "a calculated one from the Alexandria database"}, "ground_state": {"method": "r²SCAN+rVV10", "program": "dft", "energy_above_hull_meV_per_atom": 49, "band_gap_eV": 2.15, "magnetic_order": "none"}, "notes_on_the_results": {"notes": ["With 2% less and more volume (steps of 0.02 in ln V), and the shape and atoms relaxed, the pressure changes by +0.87 and −0.79 GPa, which is a bulk modulus of 41.6 GPa. Each 1% of volume changes a by 0.33%, b by 0.33% and c by 0.33%.", "The r²SCAN+rVV10 gap changes by −48 meV when squeezed and by +47 meV when stretched, so dE/d ln V is 2.38 eV and dE/dP is −57.3 meV per GPa.", "The least direct gap changes by −47 meV when squeezed and by +46 meV when stretched, so its dE/d ln V is 2.31 eV and its dE/dP is −55.5 meV per GPa."]}, "run_times": {"this_property": ["r²SCAN+rVV10 relaxation in a fixed cell, 6 runs (16 atoms, 90 k-points): from 11 s (1 step) to 56 s (3 steps) on 16 vCPUs, summing to 4.2 min.", "r²SCAN+rVV10 single point with band energies, 3 runs (16 atoms, 18 k-points, bands at 29 k-points): 16 to 19 s each on 16 vCPUs (Intel Xeon), summing to 54 s.", "Together these used 82 vCPU-minutes."]}}